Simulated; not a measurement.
{"formula": "Mg3Au2Zn4", "space_group": "C2/m", "property": "Bader charges", "method": {"name": "r²SCAN, with Bader's analysis of the density", "program": "our DFT code", "known_error": "In our tests on over 100 crystals, our DFT code's and VASP's mean charges of an element differed by 0.01 e in the median, and by about 0.3 e at most, in perchlorates, where our DFT code's match a calculation with all the electrons."}, "notes": ["Sites are numbered by element in the order of the structure's list, and are given only where an element's atoms differ by 0.05 e or more.", "A Bader charge is not an oxidation state: in a salt it's usually smaller, and in an alloy it also counts how the atoms share the space.", "Our own script averages the atoms' charges, and gives any maximum of the density on a bond between two like atoms of a non-metal or metalloid to those atoms.", "Electrons between the atoms, as in an electride, count as an atom's unless the density has a maximum there.", "The values leave out spin–orbit coupling."], "values": {"mean_charges_e": {"Mg": 1.56, "Au": -1.83, "Zn": -0.25}, "charges_of_unlike_sites_e": {"Zn1": 0.06, "Zn2": -0.57}, "mean_basin_volumes_Å3": {"Mg": 6.8, "Au": 30.2, "Zn": 19.5}}, "structure": {"cell": {"a": 12.833, "b": 4.264, "c": 6.148, "beta": 109.34}, "sites": [["Mg", "2a", 0, 0, 0], ["Mg", "4i", 0.1417, 0, 0.511], ["Au", "4i", 0.3565, 0, 0.8209], ["Zn", "4i", 0.2539, 0, 0.1405], ["Zn", "4i", 0.465, 0, 0.2888]], "relaxed_in": "r²SCAN", "starting_structure": "a calculated one from the Alexandria database"}, "ground_state": {"method": "r²SCAN", "program": "our DFT code", "energy_above_hull_meV_per_atom": 67, "magnetic_order": "none"}, "run_times": {"this_property": ["Our DFT code, r²SCAN single point with Bader charges (9 atoms, 576 k-points): 16 s on 16 vCPUs (AMD EPYC)."]}}